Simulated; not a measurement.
{"material": "amorphous La₇₂Si₂₈ oxide", "family": "amorphous high-κ oxides", "design": {"base": "La", "second": "Si", "second_percent": 28, "third": null, "third_percent": 0, "fourth": null, "fourth_percent": 0, "nitrogen": 0}, "nominal_atomic_percent": {"La": 27.27, "O": 62.12, "Si": 10.61}, "method": "One cell of this glass, which learned potentials quenched from the melt and DFT then relaxed. One cell's values scatter about the glass's. Springs kept the hot anions from pairing. So fast a quench leaves more disorder than a real glass has, and the composition may really crystallise or unmix. VASP then calculated the cells in r²SCAN+rVV10 at one k-point, without spin. A cell counts as relaxed if no force is over 0.15 eV/Å. A learned potential proposes how the ions follow a strain or a field, and directions in which it slides are pinned. That can leave one cell's modulus a fifth too high. The moduli are Voigt's averages, an upper bound. Neighbours are counted within 1.32 times the cation's usual distance to its three nearest anions, and their means are over the cations. The mean bond length averages each kind of bond's median. The formation energy is from the elements' crystals and molecules, whose runs had their own cutoff and k-meshes, with no correction. The electrons' responses are plain r²SCAN's. The spectrum is of independent electrons on a finer mesh, with the empty bands raised by HSE06's shift. Tauc's line is fitted where α is 30,000 to 200,000 per cm, and no gap is given where it ends well below the cells' lowest transitions. The index is at 633 nm, from ε∞ in a finite field, with that spectrum's dispersion.", "check_against_measurements": {"summary": "Against measurements on dense films and bulk glasses of oxides and oxynitrides, this method's mean error, and its root-mean-square error in a change, were: density 1% low and 5% (45 cases); Young's modulus 18% low and 21% (29 cases); index 1% high and 3% (34 cases); dielectric constant κ 3% low and 37% (76 cases); Tauc gap 13% low and 23% (31 cases, and 1 with no value). Over amorphous materials of all sorts, they were 1% high and 2% for 50 bond lengths, and 1% high and 13% for 53 coordination numbers. No formation energy or thermal conductivity was compared.", "properties": {"density": {"bar": "met", "least_change_taken_as_resolved": "12%"}, "Young's modulus": {"bar": "missed, with an error in a change of 21% (23% among films), against a bar of 11% and 64% for predicting no change", "least_change_taken_as_resolved": "26%"}, "refractive index": {"bar": "missed, with an error in a change of 4.1% among films, against a bar of 3.5% and 19% for predicting no change", "least_change_taken_as_resolved": "7%"}, "dielectric constant κ": {"bar": "missed, with an error in a change of 37% (45% among films), against a bar of 15% and 90% for predicting no change", "least_change_taken_as_resolved": "57%"}, "Tauc gap": {"bar": "missed, with an error in a change of 23%, against a bar of 9% and 39% for predicting no change", "least_change_taken_as_resolved": "26%"}, "mean bond length": {"bar": "missed, with an error in a change of 2.7% among films, against a bar of 2% and 22% for predicting no change", "least_change_taken_as_resolved": "4%"}, "mean coordination number": {"bar": "missed, with an error in a change of 13% (15% among films), against a bar of 10% and 69% for predicting no change", "least_change_taken_as_resolved": "17%"}}}, "known_limit": "In the comparison with measurements, five of nine films with much La or Zr had a calculated κ of 1.6 to 1.8 times the measured one, though two of LaLuO₃ had a third too little. So a rise in κ that comes from adding either may not be real.", "atoms_in_the_cell": {"La": 28, "O": 62, "Si": 10}, "density_g_per_cm3": 5.459, "youngs_modulus_gpa": 67.051, "mean_coordination": 5.947, "mean_bond_length_angstrom": 2.33, "formation_energy_ev_per_atom": -3.565, "bulk_modulus_gpa": 69.054, "shear_modulus_gpa": 25.053, "failures": [], "structure_from_the_learned_potential": {"cubic_cell_side_angstrom": 11.617, "positions_angstrom": {"La": [[5.189, 8.468, 8.276], [9.312, 7.985, 8.039], [7.286, 11.16, 10.207], [7.966, 8.723, 2.342], [10.83, 8.047, 0.049], [0.93, 10.842, 2.085], [3.51, 11.037, 10.574], [0.424, 4.56, 9.207], [11.369, 11.388, 10.22], [5.686, 0.88, 7.159], [2.096, 6.6, 3.625], [3.364, 5.16, 6.871], [3.546, 6.323, 11.143], [6.094, 6.843, 5.05], [4.9, 3.323, 3.722], [7.999, 5.052, 1.919], [8.029, 0.464, 4.285], [3.015, 10.185, 5.454], [9.458, 2.001, 7.666], [6.747, 4.741, 8.897], [5.017, 11.411, 2.264], [10.83, 5.26, 5.933], [1.089, 7.914, 7.742], [10.608, 2.493, 3.291], [1.646, 1.509, 7.347], [2.198, 2.352, 0.988], [5.927, 2.613, 0.189], [9.738, 2.942, 11.47]], "O": [[11.51, 3.82, 1.48], [9.106, 4.057, 4.52], [0.516, 4.223, 4.256], [3.731, 6.936, 1.877], [10.887, 5.456, 11.218], [1.758, 4.632, 11.47], [6.003, 4.257, 1.921], [5.871, 6.832, 10.357], [1.726, 0.09, 9.248], [5.401, 6.238, 7.407], [0.321, 1.006, 0.583], [7.597, 6.731, 3.389], [10.338, 10.15, 5.264], [10.853, 11.599, 7.569], [8.285, 6.438, 9.456], [4.455, 2.064, 1.86], [7.383, 9.675, 4.425], [7.28, 8.383, 6.784], [8.113, 7.223, 0.374], [2.876, 0.025, 1.144], [7.51, 1.472, 8.936], [11.483, 3.41, 7.196], [2.765, 3.174, 5.387], [10.411, 8.524, 3.144], [7.497, 8.807, 9.815], [2.506, 3.47, 8.67], [4.614, 4.308, 10.298], [3.157, 9.361, 2.808], [1.414, 1.899, 3.352], [3.108, 8.854, 7.304], [10.984, 6.264, 8.109], [0.672, 9.749, 0.18], [10.078, 0.171, 2.54], [10.83, 2.279, 9.591], [7.619, 11.268, 2.012], [3.513, 0.448, 6.638], [2.335, 6.467, 9.068], [5.345, 10.76, 8.932], [5.59, 8.956, 1.983], [7.633, 11.096, 6.579], [10.198, 1.13, 5.367], [0.975, 11.508, 5.619], [5.342, 9.805, 6.067], [10.397, 7.665, 5.795], [0.742, 6.504, 1.493], [1.494, 6.219, 6.126], [5.748, 0.965, 4.214], [2.715, 4.114, 2.908], [9.423, 9.93, 0.67], [10.87, 8.913, 9.459], [0.962, 8.733, 4.728], [4.024, 5.997, 4.757], [6.534, 4.529, 5.096], [8.449, 4.462, 7.028], [9.013, 0.701, 11.576], [4.959, 3.019, 8.122], [3.802, 1.909, 10.424], [3.731, 8.791, 0.084], [7.619, 2.275, 5.911], [8.734, 2.775, 1.993], [7.68, 4.0, 11.037], [5.66, 0.172, 0.025]], "Si": [[6.962, 9.759, 5.971], [1.85, 3.32, 4.048], [11.015, 11.452, 5.947], [0.44, 5.133, 0.708], [7.902, 3.846, 5.602], [4.05, 8.522, 1.683], [3.924, 3.131, 9.383], [10.938, 8.712, 4.657], [9.096, 11.407, 1.304], [7.417, 7.334, 10.528]]}}, "structure_relaxed_by_dft": {"cubic_cell_side_angstrom": 11.623, "positions_angstrom": {"La": [[5.193, 8.478, 8.285], [9.323, 7.978, 8.037], [7.283, 11.174, 10.206], [7.97, 8.729, 2.341], [10.827, 8.053, 0.044], [0.926, 10.847, 2.088], [3.52, 11.06, 10.583], [0.433, 4.559, 9.211], [11.383, 11.397, 10.213], [5.701, 0.891, 7.151], [2.09, 6.593, 3.623], [3.358, 5.166, 6.883], [3.562, 6.333, 11.155], [6.099, 6.839, 5.056], [4.902, 3.315, 3.735], [7.992, 5.065, 1.911], [8.043, 0.443, 4.294], [3.017, 10.182, 5.465], [9.462, 2.011, 7.667], [6.75, 4.75, 8.9], [5.027, 11.418, 2.272], [10.838, 5.255, 5.944], [1.089, 7.908, 7.754], [10.604, 2.512, 3.295], [1.647, 1.509, 7.333], [2.203, 2.352, 0.995], [5.93, 2.632, 0.206], [9.746, 2.938, 11.483]], "O": [[11.509, 3.817, 1.484], [9.118, 4.057, 4.537], [0.512, 4.246, 4.246], [3.719, 6.953, 1.874], [10.897, 5.454, 11.216], [1.773, 4.629, 11.495], [5.995, 4.272, 1.925], [5.872, 6.856, 10.376], [1.736, 0.112, 9.252], [5.393, 6.234, 7.433], [0.332, 1.005, 0.566], [7.595, 6.731, 3.386], [10.332, 10.153, 5.261], [10.856, 11.614, 7.57], [8.284, 6.448, 9.454], [4.455, 2.065, 1.881], [7.407, 9.672, 4.418], [7.297, 8.366, 6.785], [8.13, 7.231, 0.377], [2.878, 0.03, 1.159], [7.528, 1.458, 8.911], [11.513, 3.412, 7.197], [2.761, 3.184, 5.387], [10.399, 8.529, 3.128], [7.524, 8.83, 9.828], [2.51, 3.461, 8.674], [4.623, 4.323, 10.303], [3.181, 9.391, 2.832], [1.388, 1.902, 3.359], [3.101, 8.873, 7.346], [10.982, 6.254, 8.118], [0.671, 9.742, 0.185], [10.097, 0.191, 2.533], [10.821, 2.295, 9.595], [7.63, 11.273, 2.026], [3.525, 0.454, 6.623], [2.331, 6.465, 9.091], [5.337, 10.767, 8.94], [5.605, 8.961, 2.003], [7.616, 11.084, 6.585], [10.21, 1.135, 5.356], [0.977, 11.496, 5.613], [5.336, 9.739, 6.032], [10.415, 7.663, 5.789], [0.722, 6.506, 1.51], [1.49, 6.219, 6.127], [5.767, 0.972, 4.218], [2.719, 4.117, 2.905], [9.431, 9.934, 0.671], [10.886, 8.922, 9.446], [0.959, 8.744, 4.689], [4.016, 6.028, 4.777], [6.529, 4.517, 5.11], [8.446, 4.459, 7.047], [9.021, 0.696, 11.568], [4.972, 3.007, 8.141], [3.792, 1.926, 10.466], [3.746, 8.821, 0.09], [7.629, 2.264, 5.918], [8.719, 2.773, 1.996], [7.682, 3.986, 11.017], [5.674, 0.192, 0.031]], "Si": [[6.965, 9.739, 5.963], [1.843, 3.327, 4.044], [11.018, 11.456, 5.945], [0.44, 5.132, 0.712], [7.906, 3.841, 5.615], [4.06, 8.539, 1.694], [3.927, 3.134, 9.402], [10.935, 8.715, 4.642], [9.105, 11.416, 1.303], [7.425, 7.349, 10.534]]}}, "run_times": ["melt and quench on the learned potential PET-MAD-S 1.6 (with VASP's single points, to correct its pressure), 6 runs (100 to 103 atoms): 6,349 to 14,129 s each on 4 vCPUs (AMD EPYC).", "r²SCAN+rVV10 relaxation in VASP, 6 runs (100 to 103 atoms): 505 to 1,500 s each on 16 vCPUs (AMD EPYC, Intel Xeon).", "r²SCAN response to a field in VASP, 4 runs (103 atoms): 2,333 to 4,733 s each on 16 vCPUs (AMD EPYC, Intel Xeon).", "r²SCAN+rVV10 force constants in VASP, 4 runs (103 atoms): 1,348 to 2,508 s each on 16 vCPUs (AMD EPYC, Intel Xeon).", "r²SCAN+rVV10 elastic constants in VASP, 6 runs (100 to 103 atoms): 2,113 to 3,126 s each on 16 vCPUs (AMD EPYC, Intel Xeon).", "HSE06 levels in VASP, 4 runs (103 atoms): 415 to 535 s each on 16 vCPUs (AMD EPYC, Intel Xeon).", "r²SCAN optical spectrum in VASP, 4 runs (103 atoms): 1,328 to 1,930 s each on 16 vCPUs (AMD EPYC)."]}